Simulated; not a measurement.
{"formula": "SrAu2Si", "space_group": "Cmcm", "property": "electric field gradients and quadrupole couplings", "method": {"name": "r²SCAN", "program": "dft", "known_error": "These runs use's own PAW data, which differ from the ground state's."}, "notes": ["The gradients are for atoms at rest. Vzz is the tensor's principal value of largest size. A coupling is the size of eQVzz/h, for the isotope's tabulated quadrupole moment Q (Stone, IAEA, INDC(NDS)-0833, 2021).", "Spin–orbit coupling is left out, which can move the gradients at and beside Au. In our tests it moved some heavy elements' by next to nothing, and Bi's in Bi₂Se₃ by over half."], "caution": "Some of these results are doubtful; see the notes after them.", "structure": {"cell": {"a": 4.203, "b": 11.411, "c": 7.211}, "sites": [["Sr", "4c", 0, 0.0414, 0.25], ["Au", "8f", 0, 0.3393, 0.0547], ["Si", "4c", 0, 0.7609, 0.25]], "relaxed_in": "r²SCAN", "starting_structure": "a calculated one from the Alexandria database"}, "values": {"sites": {"Sr": {"Vzz_1e21_V_per_m2": 4.84, "asymmetry": 0.49, "isotope": "87Sr", "quadrupole_coupling_size_MHz": 35.7, "highest_NQR_line_MHz": 5.83}, "Au": {"Vzz_1e21_V_per_m2": -22.0, "asymmetry": 0.54, "Vzz_axis": "along c", "isotope": "197Au", "quadrupole_coupling_size_MHz": 291, "highest_NQR_line_MHz": 152}, "Si": {"Vzz_1e21_V_per_m2": 2.11, "asymmetry": 0.21}}}, "ground_state": {"method": "r²SCAN", "program": "dft", "energy_above_hull_meV_per_atom": 109, "magnetic_order": "none"}, "notes_on_the_results": {"notes": ["By Löwdin's projections in the DFT code, Au's d orbitals hold 9.60 electrons, and dxy + dx²−y² − (dxz + dyz)/2 − dz² is +0.08, with z along the axis of Vzz. These counts move charge from anions to cations, so they compare only between sites with like neighbours, and to about 0.03 electron. A positive imbalance makes Vzz more positive, but uneven p orbitals, which aren't counted, often outweigh it.", "The gradient at Au is less sure than the known error says. Those of linear gold(I) were 11 to 38% too small, and those of square-planar gold(III) up to 1.9 mm/s off, most of all where the measured one is near zero.", "At Sr and Si, a coarser mesh of k-points may change the gradient by up to a quarter, or by 0.04 × 10²¹ V/m² where it is small."]}, "run_times": {"this_property": ["r²SCAN single point with electric field gradients (8 atoms, 2,400 k-points): 2.5 min on 4 vCPUs (Intel Xeon).", "r²SCAN single point with electric field gradients on a coarser k-mesh as a check (8 atoms, 1,120 k-points): 98 s on 4 vCPUs (Intel Xeon).", "r²SCAN single point (8 atoms, 540 k-points): 19 s on 4 vCPUs (AMD EPYC).", "Together these used 18 vCPU-minutes."]}}